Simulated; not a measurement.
{"series": "Se in place of the N on the dangling bonds in a stack of Si₃N₄ on the polar faces of GaN", "what_changes": "the site", "about": "These values are gathered from the members' own records, and the series may have further members that aren't given here. A pair of members is compared in the methods that have both. The methods disagree on it if two put it in opposite orders, each by more than any stated margin, and it's otherwise too close to tell if one is within that margin. Signs are counted likewise. A percentage is null where the mean size is within the margin. Agreement between methods doesn't show that they're right.", "quantities": [{"quantity": "the energy that passivation takes up, in eV, with atoms exchanged with their elements and the Fermi level at mid-gap in GaN", "methods_and_checks": ["Plane-wave PAW DFT, with waves that fade out about a cutoff of 510 eV and end at 561, the one k-point (¼, ¼, ¼) and 0.01 eV of Gaussian smearing. The meta-GGA r²SCAN and the screened hybrid HSE06 each relaxed all the atoms, at a fixed lattice. The learned potential PET-MAD proposed the forms. Each defect is in its lowest held charge, and a group such as OH is whole unless a note says otherwise. A layer's band edges are calculated apart, in the same functional on a k-mesh, and lined up by the potential at its inner atoms. They are the bulk material's, and lack a thin layer's confinement, though a monolayer's are those of the lone sheet. A crystal's have r²SCAN's shift from spin–orbit coupling, which nothing else has, and a glass's lie in the tails of its bands. Against 10 measured activation energies of H₂'s reaction with dangling bonds and of the H's loss, with zero-point terms, HSE06 was 0.35 eV off on average (16% of their size). That missed our marks, but beat predicting no change between like cases. The others' mean misses were: HISS 0.36 eV (17%), r²SCAN 0.39 eV (18%). At the Si and Ge of a channel, its barriers counted from H₂ in the gas were on average 0.33 eV too low (21%), and its energies to free an H atom 0.48 eV too high (18%). Some of the measured barriers count from H₂ dissolved in the oxide, which could move that first error by 0.1 eV (6%) either way. Those are all in Si, SiGe, SiC or SiO₂, and no other material's, passivant's or step's energy was checked. r²SCAN's anharmonic X–H stretches were on average 2.6% from 12 measured ones, some of them on free surfaces. That failed our check, as it did no better between like cases than predicting no change. Against 10 measured levels of dangling bonds at Si and SiC under SiO₂, HSE06 was 0.58 eV off on average (28% of the gap). That failed our check, as it did no better between like cases than predicting no change. On Si its +1/0 levels were on average 0.31 eV too low (28%), and its 0/−1 levels 0.13 eV too high (12%). On SiC those of a C adatom over a second-layer C, which may not be the measured centre, were 2.01 eV too high (62%). On the hollow site, which was tried afterwards, its +1/0 level was 0.43 eV too low (13%), and its 0/−1 level 0.92 eV too high (28%). Against 46 measured levels of main-group defects in bulk crystals, placed in the middle of such stacks' channels, HSE06 gave a value for 43, and was 0.13 eV off on average (7% of the gap). That missed our marks, but beat predicting no change between like cases. Against 24 measured levels of transition metals placed likewise, HSE06 was 0.18 eV off on average (13% of the gap). That passed our check. Against 9 measured levels in insulators, which are less surely assigned, HSE06 gave a value for 7, and was 0.54 eV off on average (8% of the insulator's calculated gap), mostly too low. That missed our marks, but beat predicting no change between like cases. Against 36 measured valence offsets at insulators, HSE06 was 0.73 eV off on average (36% of their size), mostly too low. That missed our marks, but beat predicting no change between like cases. HSE06's isotropic hyperfine couplings were a median of 22% from 9 measured ones. That missed our marks, but beat predicting no change between like cases. For Si₃N₄ on the polar faces of GaN, the HSE06 barrier for holes from amorphous Si₃N₄ into GaN, at its (0001) face, is 0.10 eV (23%) over the median of 4 laboratories' measurements, which span 1.6 eV. For Si₃N₄ on the polar faces of GaN, the HSE06 barrier for holes from GaN into amorphous Si₃N₄, at its (000-1) face, is 0.51 eV (11% of the latter layer's calculated gap) under the median of 2 laboratories' measurements. At the nitride's K centre (a dangling bond on Si with three N behind it), HSE06 had the neutral's spin on that Si, as measured, at 6 of 6 sites, and the measured negative U at 2 of 6 sites (with no value at 1). The mean of its two levels was 1.22 eV too low (27% of the gap). This is no independent check. "], "members": [{"member": "a dangling bond on N, backed by three Ga, at H164, 1.1 Å into the GaN from interface 2, the N face, (000-1), of GaN under Si₃N₄", "note": "At mid-gap HSE06 has the charge −1 when bare, and 0 with the passivant. With the passivant: In HSE06's charge +2 every held start rebonded, so that the defect left the site at which it was made, or spread into the glass. A level to a charge that stayed includes that rearrangement, which needn't be undone when the carrier returns. ", "HSE06": -1.29, "HISS": -1.36, "r²SCAN": -0.98}, {"member": "a dangling bond on N, backed by three Ga, at H174, 1.0 Å into the GaN from interface 2, the N face, (000-1), of GaN under Si₃N₄", "note": "At mid-gap HSE06 has the charge −1 when bare, and 0 with the passivant.", "HSE06": -0.5, "HISS": -0.57, "r²SCAN": -0.16}, {"member": "a dangling bond on N, backed by two Si and one Ga, at H154, 1.2 Å into the amorphous Si₃N₄ from interface 1, the Ga face, (0001), of GaN under Si₃N₄", "note": "At mid-gap HSE06 has the charge −1 when bare, and 0 with the passivant. With the passivant: In HSE06's charge +2 one of the stack's own H atoms has left its bond (Ga137–H160), which makes another defect. Its energy and levels include that reaction. ", "HSE06": 0.31, "HISS": 0.22, "r²SCAN": 0.65}, {"member": "a dangling bond on N, backed by two Si and one Ga, at H158, 1.4 Å into the amorphous Si₃N₄ from interface 1, the Ga face, (0001), of GaN under Si₃N₄", "note": "At mid-gap HSE06 has the charge −1 when bare, and 0 with the passivant. ", "HSE06": -0.44, "HISS": -0.52, "r²SCAN": -0.11}, {"member": "a dangling bond on N, backed by two Si, at H176, 2.5 Å into the amorphous Si₃N₄ from interface 2, the N face, (000-1), of GaN under Si₃N₄", "note": "At mid-gap HSE06 has the charge +1 when bare, and +1 with the passivant. With the passivant: In HSE06's charge +2 every held start rebonded, so that the defect left the site at which it was made, or spread into the glass. A level to a charge that stayed includes that rearrangement, which needn't be undone when the carrier returns.", "HSE06": -0.87, "HISS": -1.17, "r²SCAN": -0.83}, {"member": "a dangling bond on N, backed by two Si, at H182, 5.4 Å into the amorphous Si₃N₄ from interface 1, the Ga face, (0001), of GaN under Si₃N₄", "note": "With the passivant: In HSE06's charge +2 every held start rebonded, so that the defect left the site at which it was made, or spread into the glass. A level to a charge that stayed includes that rearrangement, which needn't be undone when the carrier returns.", "HSE06": 0.39, "HISS": 0.3, "r²SCAN": 0.74}], "agreement": {"margin": 0.05, "all methods": {"on_each_member's_sign": {"agree": 6, "disagree": 0}, "on_each_pair's_order": {"agree": 14, "disagree": 0, "too_close_to_tell": 1}}, "HISS against HSE06": {"on_each_member's_sign": {"agree": 6, "disagree": 0}, "on_each_pair's_order": {"agree": 14, "disagree": 0, "too_close_to_tell": 1}, "mean_difference": -0.117, "mean_absolute_difference_as_percent_of_the_mean_size": 18.4, "mean_absolute_difference_in_changes_between_members_as_percent_of_their_mean_size": 10.2}, "r²SCAN against HSE06": {"on_each_member's_sign": {"agree": 6, "disagree": 0}, "on_each_pair's_order": {"agree": 14, "disagree": 0, "too_close_to_tell": 1}, "mean_difference": 0.285, "mean_absolute_difference_as_percent_of_the_mean_size": 45.0, "mean_absolute_difference_in_changes_between_members_as_percent_of_their_mean_size": 13.7}}}, {"quantity": "the level +2/0 with the passivant, in eV over the valence edge of GaN", "methods_and_checks": ["Plane-wave PAW DFT, with waves that fade out about a cutoff of 510 eV and end at 561, the one k-point (¼, ¼, ¼) and 0.01 eV of Gaussian smearing. The meta-GGA r²SCAN and the screened hybrid HSE06 each relaxed all the atoms, at a fixed lattice. The learned potential PET-MAD proposed the forms. Each defect is in its lowest held charge, and a group such as OH is whole unless a note says otherwise. A layer's band edges are calculated apart, in the same functional on a k-mesh, and lined up by the potential at its inner atoms. They are the bulk material's, and lack a thin layer's confinement, though a monolayer's are those of the lone sheet. A crystal's have r²SCAN's shift from spin–orbit coupling, which nothing else has, and a glass's lie in the tails of its bands. Against 10 measured activation energies of H₂'s reaction with dangling bonds and of the H's loss, with zero-point terms, HSE06 was 0.35 eV off on average (16% of their size). That missed our marks, but beat predicting no change between like cases. The others' mean misses were: HISS 0.36 eV (17%), r²SCAN 0.39 eV (18%). At the Si and Ge of a channel, its barriers counted from H₂ in the gas were on average 0.33 eV too low (21%), and its energies to free an H atom 0.48 eV too high (18%). Some of the measured barriers count from H₂ dissolved in the oxide, which could move that first error by 0.1 eV (6%) either way. Those are all in Si, SiGe, SiC or SiO₂, and no other material's, passivant's or step's energy was checked. r²SCAN's anharmonic X–H stretches were on average 2.6% from 12 measured ones, some of them on free surfaces. That failed our check, as it did no better between like cases than predicting no change. Against 10 measured levels of dangling bonds at Si and SiC under SiO₂, HSE06 was 0.58 eV off on average (28% of the gap). That failed our check, as it did no better between like cases than predicting no change. On Si its +1/0 levels were on average 0.31 eV too low (28%), and its 0/−1 levels 0.13 eV too high (12%). On SiC those of a C adatom over a second-layer C, which may not be the measured centre, were 2.01 eV too high (62%). On the hollow site, which was tried afterwards, its +1/0 level was 0.43 eV too low (13%), and its 0/−1 level 0.92 eV too high (28%). Against 46 measured levels of main-group defects in bulk crystals, placed in the middle of such stacks' channels, HSE06 gave a value for 43, and was 0.13 eV off on average (7% of the gap). That missed our marks, but beat predicting no change between like cases. Against 24 measured levels of transition metals placed likewise, HSE06 was 0.18 eV off on average (13% of the gap). That passed our check. Against 9 measured levels in insulators, which are less surely assigned, HSE06 gave a value for 7, and was 0.54 eV off on average (8% of the insulator's calculated gap), mostly too low. That missed our marks, but beat predicting no change between like cases. Against 36 measured valence offsets at insulators, HSE06 was 0.73 eV off on average (36% of their size), mostly too low. That missed our marks, but beat predicting no change between like cases. HSE06's isotropic hyperfine couplings were a median of 22% from 9 measured ones. That missed our marks, but beat predicting no change between like cases. For Si₃N₄ on the polar faces of GaN, the HSE06 barrier for holes from amorphous Si₃N₄ into GaN, at its (0001) face, is 0.10 eV (23%) over the median of 4 laboratories' measurements, which span 1.6 eV. For Si₃N₄ on the polar faces of GaN, the HSE06 barrier for holes from GaN into amorphous Si₃N₄, at its (000-1) face, is 0.51 eV (11% of the latter layer's calculated gap) under the median of 2 laboratories' measurements. At the nitride's K centre (a dangling bond on Si with three N behind it), HSE06 had the neutral's spin on that Si, as measured, at 6 of 6 sites, and the measured negative U at 2 of 6 sites (with no value at 1). The mean of its two levels was 1.22 eV too low (27% of the gap). This is no independent check. "], "members": [{"member": "a dangling bond on N, backed by three Ga, at H164, 1.1 Å into the GaN from interface 2, the N face, (000-1), of GaN under Si₃N₄", "note": "With the passivant: In HSE06's charge +2 every held start rebonded, so that the defect left the site at which it was made, or spread into the glass. A level to a charge that stayed includes that rearrangement, which needn't be undone when the carrier returns. ", "HSE06": 1.4, "HISS": 1.8, "TASK": 0.86, "r²SCAN": 0.81}, {"member": "a dangling bond on N, backed by two Si, at H182, 5.4 Å into the amorphous Si₃N₄ from interface 1, the Ga face, (0001), of GaN under Si₃N₄", "note": "With the passivant: In HSE06's charge +2 every held start rebonded, so that the defect left the site at which it was made, or spread into the glass. A level to a charge that stayed includes that rearrangement, which needn't be undone when the carrier returns.", "HSE06": 1.58, "HISS": 1.87, "TASK": 0.99, "r²SCAN": 0.99}], "agreement": {"margin": 0.05, "HISS against HSE06": {"on_each_member's_sign": {"agree": 2, "disagree": 0}, "on_each_pair's_order": {"agree": 1, "disagree": 0}, "mean_difference": 0.345, "mean_absolute_difference_as_percent_of_the_mean_size": 23.2, "mean_absolute_difference_in_changes_between_members_as_percent_of_their_mean_size": 61.1}, "TASK against HSE06": {"on_each_member's_sign": {"agree": 2, "disagree": 0}, "on_each_pair's_order": {"agree": 1, "disagree": 0}, "mean_difference": -0.565, "mean_absolute_difference_as_percent_of_the_mean_size": 37.9, "mean_absolute_difference_in_changes_between_members_as_percent_of_their_mean_size": 27.8}, "r²SCAN against HSE06": {"on_each_member's_sign": {"agree": 2, "disagree": 0}, "on_each_pair's_order": {"agree": 1, "disagree": 0}, "mean_difference": -0.59, "mean_absolute_difference_as_percent_of_the_mean_size": 39.6, "mean_absolute_difference_in_changes_between_members_as_percent_of_their_mean_size": 0.0}}}, {"quantity": "the level +2/+1 with the passivant, in eV over the valence edge of GaN", "methods_and_checks": ["Plane-wave PAW DFT, with waves that fade out about a cutoff of 510 eV and end at 561, the one k-point (¼, ¼, ¼) and 0.01 eV of Gaussian smearing. The meta-GGA r²SCAN and the screened hybrid HSE06 each relaxed all the atoms, at a fixed lattice. The learned potential PET-MAD proposed the forms. Each defect is in its lowest held charge, and a group such as OH is whole unless a note says otherwise. A layer's band edges are calculated apart, in the same functional on a k-mesh, and lined up by the potential at its inner atoms. They are the bulk material's, and lack a thin layer's confinement, though a monolayer's are those of the lone sheet. A crystal's have r²SCAN's shift from spin–orbit coupling, which nothing else has, and a glass's lie in the tails of its bands. Against 10 measured activation energies of H₂'s reaction with dangling bonds and of the H's loss, with zero-point terms, HSE06 was 0.35 eV off on average (16% of their size). That missed our marks, but beat predicting no change between like cases. The others' mean misses were: HISS 0.36 eV (17%), r²SCAN 0.39 eV (18%). At the Si and Ge of a channel, its barriers counted from H₂ in the gas were on average 0.33 eV too low (21%), and its energies to free an H atom 0.48 eV too high (18%). Some of the measured barriers count from H₂ dissolved in the oxide, which could move that first error by 0.1 eV (6%) either way. Those are all in Si, SiGe, SiC or SiO₂, and no other material's, passivant's or step's energy was checked. r²SCAN's anharmonic X–H stretches were on average 2.6% from 12 measured ones, some of them on free surfaces. That failed our check, as it did no better between like cases than predicting no change. Against 10 measured levels of dangling bonds at Si and SiC under SiO₂, HSE06 was 0.58 eV off on average (28% of the gap). That failed our check, as it did no better between like cases than predicting no change. On Si its +1/0 levels were on average 0.31 eV too low (28%), and its 0/−1 levels 0.13 eV too high (12%). On SiC those of a C adatom over a second-layer C, which may not be the measured centre, were 2.01 eV too high (62%). On the hollow site, which was tried afterwards, its +1/0 level was 0.43 eV too low (13%), and its 0/−1 level 0.92 eV too high (28%). Against 46 measured levels of main-group defects in bulk crystals, placed in the middle of such stacks' channels, HSE06 gave a value for 43, and was 0.13 eV off on average (7% of the gap). That missed our marks, but beat predicting no change between like cases. Against 24 measured levels of transition metals placed likewise, HSE06 was 0.18 eV off on average (13% of the gap). That passed our check. Against 9 measured levels in insulators, which are less surely assigned, HSE06 gave a value for 7, and was 0.54 eV off on average (8% of the insulator's calculated gap), mostly too low. That missed our marks, but beat predicting no change between like cases. Against 36 measured valence offsets at insulators, HSE06 was 0.73 eV off on average (36% of their size), mostly too low. That missed our marks, but beat predicting no change between like cases. HSE06's isotropic hyperfine couplings were a median of 22% from 9 measured ones. That missed our marks, but beat predicting no change between like cases. For Si₃N₄ on the polar faces of GaN, the HSE06 barrier for holes from amorphous Si₃N₄ into GaN, at its (0001) face, is 0.10 eV (23%) over the median of 4 laboratories' measurements, which span 1.6 eV. For Si₃N₄ on the polar faces of GaN, the HSE06 barrier for holes from GaN into amorphous Si₃N₄, at its (000-1) face, is 0.51 eV (11% of the latter layer's calculated gap) under the median of 2 laboratories' measurements. At the nitride's K centre (a dangling bond on Si with three N behind it), HSE06 had the neutral's spin on that Si, as measured, at 6 of 6 sites, and the measured negative U at 2 of 6 sites (with no value at 1). The mean of its two levels was 1.22 eV too low (27% of the gap). This is no independent check. "], "members": [{"member": "a dangling bond on N, backed by three Ga, at H174, 1.0 Å into the GaN from interface 2, the N face, (000-1), of GaN under Si₃N₄", "HSE06": 0.81, "HISS": 1.04, "TASK": 0.26, "r²SCAN": 0.18}, {"member": "a dangling bond on N, backed by two Si, at H176, 2.5 Å into the amorphous Si₃N₄ from interface 2, the N face, (000-1), of GaN under Si₃N₄", "note": "With the passivant: In HSE06's charge +2 every held start rebonded, so that the defect left the site at which it was made, or spread into the glass. A level to a charge that stayed includes that rearrangement, which needn't be undone when the carrier returns.", "HSE06": 1.44, "HISS": 1.74, "TASK": 0.87, "r²SCAN": 0.76}, {"member": "a dangling bond on N, backed by two Si, at H182, 5.4 Å into the amorphous Si₃N₄ from interface 1, the Ga face, (0001), of GaN under Si₃N₄", "note": "In HSE06 these two charges are never the lowest together. With the passivant: In HSE06's charge +2 every held start rebonded, so that the defect left the site at which it was made, or spread into the glass. A level to a charge that stayed includes that rearrangement, which needn't be undone when the carrier returns.", "HSE06": 2.04, "HISS": 2.35, "TASK": 1.38, "r²SCAN": 1.3}], "agreement": {"margin": 0.05, "HISS against HSE06": {"on_each_member's_sign": {"agree": 3, "disagree": 0}, "on_each_pair's_order": {"agree": 3, "disagree": 0}, "mean_difference": 0.28, "mean_absolute_difference_as_percent_of_the_mean_size": 19.6, "mean_absolute_difference_in_changes_between_members_as_percent_of_their_mean_size": 6.5}, "TASK against HSE06": {"on_each_member's_sign": {"agree": 3, "disagree": 0}, "on_each_pair's_order": {"agree": 3, "disagree": 0}, "mean_difference": -0.593, "mean_absolute_difference_as_percent_of_the_mean_size": 41.5, "mean_absolute_difference_in_changes_between_members_as_percent_of_their_mean_size": 8.9}, "r²SCAN against HSE06": {"on_each_member's_sign": {"agree": 3, "disagree": 0}, "on_each_pair's_order": {"agree": 3, "disagree": 0}, "mean_difference": -0.683, "mean_absolute_difference_as_percent_of_the_mean_size": 47.8, "mean_absolute_difference_in_changes_between_members_as_percent_of_their_mean_size": 8.9}}}, {"quantity": "the level +1/0 with the passivant, in eV over the valence edge of GaN", "methods_and_checks": ["Plane-wave PAW DFT, with waves that fade out about a cutoff of 510 eV and end at 561, the one k-point (¼, ¼, ¼) and 0.01 eV of Gaussian smearing. The meta-GGA r²SCAN and the screened hybrid HSE06 each relaxed all the atoms, at a fixed lattice. The learned potential PET-MAD proposed the forms. Each defect is in its lowest held charge, and a group such as OH is whole unless a note says otherwise. A layer's band edges are calculated apart, in the same functional on a k-mesh, and lined up by the potential at its inner atoms. They are the bulk material's, and lack a thin layer's confinement, though a monolayer's are those of the lone sheet. A crystal's have r²SCAN's shift from spin–orbit coupling, which nothing else has, and a glass's lie in the tails of its bands. Against 10 measured activation energies of H₂'s reaction with dangling bonds and of the H's loss, with zero-point terms, HSE06 was 0.35 eV off on average (16% of their size). That missed our marks, but beat predicting no change between like cases. The others' mean misses were: HISS 0.36 eV (17%), r²SCAN 0.39 eV (18%). At the Si and Ge of a channel, its barriers counted from H₂ in the gas were on average 0.33 eV too low (21%), and its energies to free an H atom 0.48 eV too high (18%). Some of the measured barriers count from H₂ dissolved in the oxide, which could move that first error by 0.1 eV (6%) either way. Those are all in Si, SiGe, SiC or SiO₂, and no other material's, passivant's or step's energy was checked. r²SCAN's anharmonic X–H stretches were on average 2.6% from 12 measured ones, some of them on free surfaces. That failed our check, as it did no better between like cases than predicting no change. Against 10 measured levels of dangling bonds at Si and SiC under SiO₂, HSE06 was 0.58 eV off on average (28% of the gap). That failed our check, as it did no better between like cases than predicting no change. On Si its +1/0 levels were on average 0.31 eV too low (28%), and its 0/−1 levels 0.13 eV too high (12%). On SiC those of a C adatom over a second-layer C, which may not be the measured centre, were 2.01 eV too high (62%). On the hollow site, which was tried afterwards, its +1/0 level was 0.43 eV too low (13%), and its 0/−1 level 0.92 eV too high (28%). Against 46 measured levels of main-group defects in bulk crystals, placed in the middle of such stacks' channels, HSE06 gave a value for 43, and was 0.13 eV off on average (7% of the gap). That missed our marks, but beat predicting no change between like cases. Against 24 measured levels of transition metals placed likewise, HSE06 was 0.18 eV off on average (13% of the gap). That passed our check. Against 9 measured levels in insulators, which are less surely assigned, HSE06 gave a value for 7, and was 0.54 eV off on average (8% of the insulator's calculated gap), mostly too low. That missed our marks, but beat predicting no change between like cases. Against 36 measured valence offsets at insulators, HSE06 was 0.73 eV off on average (36% of their size), mostly too low. That missed our marks, but beat predicting no change between like cases. HSE06's isotropic hyperfine couplings were a median of 22% from 9 measured ones. That missed our marks, but beat predicting no change between like cases. For Si₃N₄ on the polar faces of GaN, the HSE06 barrier for holes from amorphous Si₃N₄ into GaN, at its (0001) face, is 0.10 eV (23%) over the median of 4 laboratories' measurements, which span 1.6 eV. For Si₃N₄ on the polar faces of GaN, the HSE06 barrier for holes from GaN into amorphous Si₃N₄, at its (000-1) face, is 0.51 eV (11% of the latter layer's calculated gap) under the median of 2 laboratories' measurements. At the nitride's K centre (a dangling bond on Si with three N behind it), HSE06 had the neutral's spin on that Si, as measured, at 6 of 6 sites, and the measured negative U at 2 of 6 sites (with no value at 1). The mean of its two levels was 1.22 eV too low (27% of the gap). This is no independent check. "], "members": [{"member": "a dangling bond on N, backed by three Ga, at H174, 1.0 Å into the GaN from interface 2, the N face, (000-1), of GaN under Si₃N₄", "HSE06": 1.03, "HISS": 1.35, "TASK": 0.56, "r²SCAN": 0.56}, {"member": "a dangling bond on N, backed by two Si, at H176, 2.5 Å into the amorphous Si₃N₄ from interface 2, the N face, (000-1), of GaN under Si₃N₄", "note": "With the passivant: In HSE06's charge +2 every held start rebonded, so that the defect left the site at which it was made, or spread into the glass. A level to a charge that stayed includes that rearrangement, which needn't be undone when the carrier returns.", "HSE06": 1.66, "HISS": 2.07, "TASK": 1.1, "r²SCAN": 1.12}, {"member": "a dangling bond on N, backed by two Si, at H182, 5.4 Å into the amorphous Si₃N₄ from interface 1, the Ga face, (0001), of GaN under Si₃N₄", "note": "In HSE06 these two charges are never the lowest together. With the passivant: In HSE06's charge +2 every held start rebonded, so that the defect left the site at which it was made, or spread into the glass. A level to a charge that stayed includes that rearrangement, which needn't be undone when the carrier returns.", "HSE06": 1.12, "HISS": 1.4, "TASK": 0.6, "r²SCAN": 0.68}], "agreement": {"margin": 0.05, "HISS against HSE06": {"on_each_member's_sign": {"agree": 3, "disagree": 0}, "on_each_pair's_order": {"agree": 2, "disagree": 0, "too_close_to_tell": 1}, "mean_difference": 0.337, "mean_absolute_difference_as_percent_of_the_mean_size": 26.5, "mean_absolute_difference_in_changes_between_members_as_percent_of_their_mean_size": 20.6}, "TASK against HSE06": {"on_each_member's_sign": {"agree": 3, "disagree": 0}, "on_each_pair's_order": {"agree": 2, "disagree": 0, "too_close_to_tell": 1}, "mean_difference": -0.517, "mean_absolute_difference_as_percent_of_the_mean_size": 40.7, "mean_absolute_difference_in_changes_between_members_as_percent_of_their_mean_size": 14.3}, "r²SCAN against HSE06": {"on_each_member's_sign": {"agree": 3, "disagree": 0}, "on_each_pair's_order": {"agree": 3, "disagree": 0}, "mean_difference": -0.483, "mean_absolute_difference_as_percent_of_the_mean_size": 38.1, "mean_absolute_difference_in_changes_between_members_as_percent_of_their_mean_size": 15.9}}}]}